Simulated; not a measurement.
{"formula": "Sr4Al6O12S", "space_group": "I-43m", "property": "spin–orbit splittings at the band edges", "method": {"name": "r²SCAN with spin–orbit coupling", "program": "dft", "known_error": "In our tests on 11 semiconductors with no atom heavier than tellurium, r²SCAN's split-off energies were typically 5% under the measured ones (in Carrier and Wei, arXiv:cond-mat/0403409), while its gaps are usually too narrow, and its spin splittings have had only one test against measurement (Sakano et al., arXiv:1205.3005)."}, "notes": ["The bands, and so the gap, were made self-consistent with spin–orbit coupling, with no atom moved.", "The remaining notes are on the crystal's structure and ground state.", "The gap in r²SCAN is typically 20 to 30% too narrow, by our tests."], "structure": {"cell": {"a": 9.273}, "sites": [["Sr", "8c", 0.1848, 0.1848, 0.1848], ["Al", "12d", 0.25, 0.5, 0], ["O", "24g", 0.1522, 0.1522, 0.4474], ["S", "2a", 0, 0, 0]], "relaxed_in": "r²SCAN", "starting_structure": "a calculated one from the Materials Project"}, "values": {"r²SCAN_gap_without_the_coupling_eV": 3.77, "r²SCAN_gap_with_the_coupling_eV": 3.76, "valence_top_at": "Γ", "conduction_bottom_at": "Γ", "valence_spin_splitting_meV": 0, "conduction_spin_splitting_meV": 0, "conduction_spin_splitting_coefficient_α_eV_Å": "under 0.05"}, "ground_state": {"method": "r²SCAN", "program": "dft", "energy_above_hull_meV_per_atom": 9, "magnetic_order": "none"}, "notes_on_the_results": {"notes": ["Without the coupling, the valence edge at N has three levels within 60 meV. With it, the second pair of levels there lies 26 meV lower than the first, and the third 81 meV lower. The closest fit to one threefold level has a split-off energy of 46 meV. That doesn't count as a value, since unrelated levels can fit so small an energy by chance.", "Without the coupling, the conduction edge isn't a threefold level that lies clear of the other bands, so it gets no split-off energy.", "Spins at the valence edge: the band's two branches lie within 1 meV of each other. At Γ the level is fourfold, or nearly, so no one Rashba coefficient describes it.", "Spins at the conduction edge: the band's two branches lie within 1 meV of each other. Near Γ they have no splitting that is linear in k, or one with a coefficient under 0.05 eV Å."]}, "run_times": {"this_property": ["r²SCAN+SOC single point with band energies (23 atoms, 3×3×3 k-mesh, with a search for the band edges): 3.1 min on 16 vCPUs (AMD EPYC)."]}}